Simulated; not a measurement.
{"step": "RuCl2(CO)3* + SiH3* → RuCl(CO)3* + SiH3Cl*", "face": "Ru(0001)", "about": "Part of a network of reactions for the thermal atomic layer deposition of Ru on itself. The slab was cut from the crystal at rev-vdW-DF2's lattice (a = 2.711, c = 4.276 Å), and is 6.4 Å thick, with its lowest 50% of atoms held. In rev-vdW-DF2's tests of this slab with Cl, CO and an adatom, a finer k-mesh than the energies' moved an energy of adsorption by up to 0.01 eV (0.5%), a wider cell (where the site was the same) by 0.01 eV (0.6%), and more held layers by 0.07 eV (3.3%), where the percentages are of those energies' mean size.", "method": "Plane-wave PAW DFT in our DFT code. rev-vdW-DF2 made the structures and vibrations, from starts that learned potentials proposed, and r²SCAN+rVV10, optB88-vdW and RPBE are single points on those structures. optB88-vdW is close kin to rev-vdW-DF2, so their agreement shows little, and RPBE has no dispersion, so it binds large fragments too weakly. A star marks what is adsorbed. Each fragment is alone in its cell on a clean face, where a film that grows is crowded and rough. Energies are electronic, with no zero-point energy unless they say so. The slab is Ru100, with its lowest 50 atoms held, in a cell of 1.59 nm² by 25 Å, with a dipole correction. Its k-mesh is 2×2 shifted for structures and 3×3 shifted for energies, which are extrapolated from a Gaussian smearing of 0.2 eV. Each energy had a search for lower electronic states. rev-vdW-DF2's also tested for a magnet, and the other methods have spin only where it found one. Wavenumbers are with the slab held still, so by the reduced mass the stretch of a bond to one of its atoms is too low, by up to about half where that atom is much the lighter. Reactants and products are each at their lowest found, and apart, from runs that aren't among those timed here. For a metal complex that any cycle doses, a whole silane, H2, O2, O3 and N2O, that is only among the forms in which it lands from the gas. Atoms count as bonded within 1.22 times the sum of their covalent radii plus 0.1 Å, and hollows of different stacking aren't told apart.", "search": "The learned potential PET-MAD began 36 scans and 80 guesses with the bonds half made, and refined the lowest, which it also tried at 24 other places. Another learned potential climbed from 32 copies of the lowest tops. DFT tried 2 of the lowest paths, and a lower one may exist. Moves between sites and conformers are taken to be faster than the step. One calculator jumped between all these structures, which is the likely cause of any warning on its trajectory's energy.", "known_errors": ["Against 15 barriers of small molecules on Ru, Rh, Ir and NiAl, derived from measurements (three are those of functionals that match molecular beams, one of them RPBE), the mean absolute error was 0.41 eV (46% of the mean size) in rev-vdW-DF2, 0.50 (55%) in r²SCAN+rVV10, 0.35 (39%) in optB88-vdW and 0.16 (18%) in RPBE. On average rev-vdW-DF2 put the 7 from the gas 0.56 eV (77%) too low, the 5 splittings on the surface 0.29 eV (31%) too low and the 3 recombinations 0.28 eV (22%) too high. In rev-vdW-DF2, 29 differences between them of over 0.2 eV (0.87 on average) were 58% off, and 86% had the right sign. So rev-vdW-DF2 missed our pass mark (0.2 eV and 25%, with differences under 50% off and 85% right in sign). RPBE met it. Trends between faces are barely tested. No measured case had a halogen, a precursor or a large ligand, or was on Mo or a silicide.", "In all 26 whole reactions that were checked against tabulated enthalpies (of metal halides, carbonyls and RuO₄), all four methods put the way from the gaseous precursor to the film too far uphill, by a mean 1.6 to 1.9 eV a molecule (47% to 57% of the mean size). Their spread doesn't show this error, and how it's shared among the steps is unknown.", "A random 162 steps were searched again on PET-MAD alone, about three times as hard and from another seed. In rev-vdW-DF2 its top was over 0.1 eV lower (about 14% of a typical barrier) in 24, and that much higher in 11. Only 10 of the lower ones were converged saddles that lead to the products, and those were at most 0.5 eV lower.", "As a test of the program alone, VASP made r²SCAN+rVV10 single points on the same structures for 1099 steps of smaller fragments without spin. Its barriers differed from our DFT code's by a mean 0.004 eV (0.6% of their mean size), and by at most 0.03."], "outcome": "On the lowest proposed path DFT couldn't converge this step's saddle, so the barrier is only an estimate, which may be too high or too low. The top is no stationary point: DFT relaxed it with its reacting coordinates held where PET-MAD's path was highest, and with springs on any other bond within the adsorbate that was about to part. ", "in_rev-vdW-DF2": {"apart": {"RuCl2(CO)3*": "Ru to 3 Ru; C to 1 Ru (×2); Cl to 2 Ru (×2)", "SiH3*": "Si to 3 Ru; H to 1 Ru (×2)", "RuCl(CO)3*": "Ru to 3 Ru; C to 1 Ru (×2); C to 3 Ru; Cl to 1 Ru"}, "at_the_top": {"bonds_to_the_slab_Å": {"Ru1–Ru(s)": [2.67, 2.74, 2.76], "C2–Ru(s)": [2.06, 2.5], "O3–Ru(s)": [2.27], "C6–Ru(s)": [2.08], "Cl8–Ru(s)": [2.5, 2.54, 2.7], "Cl9–Ru(s)": [2.43], "Si10–Ru(s)": [2.33, 2.33, 2.67], "H11–Ru(s)": [1.69], "H12–Ru(s)": [1.69]}, "own_bonds_Å": {"Ru1–C2": 1.93, "C2–O3": 1.23, "Ru1–C4": 1.92, "C4–O5": 1.15, "Ru1–C6": 2.0, "C6–O7": 1.19, "Ru1–Cl8": 2.69, "Cl9–Si10": 2.67, "Si10–H11": 1.77, "Si10–H12": 1.77, "Si10–H13": 1.48}, "bader_charge_e": -1.07, "bader_charges_e": {"Ru1": 0.55, "C2": 0.56, "O3": -1.09, "C4": 0.91, "O5": -1.09, "C6": 0.74, "O7": -1.09, "Cl8": -0.44, "Cl9": -0.52, "Si10": 1.66}, "work_function_eV": {"clean": 5.29, "with_it": 5.54}, "d_band_centre_of_the_bonded_atoms_when_clean_eV": -1.46, "largest_move_of_a_slab_atom_Å": 0.11, "wavenumbers_cm-1": "175i 33 43 50 70 79 95 106 122 137 141 153 197 209 227 229 254 340 352 361 384 393 398 434 434 442 457 496 534 551 616 835 857 1477 1715 1720 1731 1980 2194", "structure_Å": "Ru1 0.00 0.00 2.24; C2 -1.88 -0.23 1.86; O3 -2.85 -0.92 2.19; C4 -0.16 0.19 4.14; O5 -0.31 0.29 5.28; C6 0.11 -1.99 2.11; O7 0.23 -2.93 2.83; Cl8 2.68 -0.15 2.03; Cl9 2.62 3.24 2.46; Si10 2.57 5.83 1.83; H11 0.86 5.40 1.72; H12 4.30 5.43 1.71; H13 2.58 6.24 3.26; Ru(s) -0.10 -1.66 0.07; Ru(s) -1.54 0.77 0.08; Ru(s) 1.19 0.77 -0.02; Ru(s) -2.90 -1.60 0.03; Ru(s) 3.93 0.74 0.01; Ru(s) 2.60 -1.59 0.00; Ru(s) 2.57 3.10 0.04; Ru(s) 1.12 5.45 0.05; Ru(s) 4.02 5.44 0.04; Ru(s) 2.55 7.82 0.05"}}, "notes": ["SiH3Cl* has no energy, as it relaxed to SiCl* + 3 H*.", "Whatever has over nine atoms other than H is in a wider cell than the rest. Each energy is taken against its own cell's clean slab."], "notes_on_the_results": {"doubts": ["RuCl(CO)3* has a ligand that touches its Ru only by another atom than the usual C, which is 2.65 Å away."]}, "run_times": ["a search for a fragment's poses with the learned potential PET-MAD (109 atoms): 1,861 s on 16 vCPUs (AMD EPYC).", "a search for a step's saddles with the learned potential PET-MAD (113 atoms): 3,470 s on 16 vCPUs (Intel Xeon).", "rev-vdW-DF2 search for a saddle and its ends in our DFT code, with the learned potential PET-MAD choosing the steps, 2 runs (113 atoms): 769 to 4,679 s each on 16 vCPUs (AMD EPYC, Intel Xeon).", "rev-vdW-DF2 relaxation of a slab in our DFT code (100 atoms): 82 s on 16 vCPUs (AMD EPYC).", "rev-vdW-DF2 single point on a slab in our DFT code, with a search for lower electronic states, 3 runs (100 to 113 atoms): 47 to 854 s each on 16 vCPUs (AMD EPYC).", "r²SCAN+rVV10 single point on a slab in our DFT code, with a search for lower electronic states, 2 runs (100 to 113 atoms): 266 to 815 s each on 16 vCPUs (AMD EPYC, Intel Xeon).", "optB88-vdW single point on a slab in our DFT code, with a search for lower electronic states, 2 runs (100 to 113 atoms): 78 to 109 s each on 16 vCPUs (AMD EPYC).", "RPBE single point on a slab in our DFT code, with a search for lower electronic states, 2 runs (100 to 113 atoms): 54 to 108 s each on 16 vCPUs (AMD EPYC).", "searches for saddles and their ends with a learned potential, and not DFT (113 atoms): 24 s on one shared H100.", "rev-vdW-DF2 force constants of an adsorbate by finite differences in our DFT code, 3 runs (113 atoms): 702 to 3,280 s each on 16 vCPUs (AMD EPYC, Intel Xeon)."]}